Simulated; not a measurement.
{"formula": "BaCd2F7", "space_group": "I4/mmm", "property": "magnetic ground state among collinear orders", "method": {"name": "r²SCAN", "program": "dft", "known_error": "On oxides and halides that come out as metals without a U in our tests, it told rightly whether a magnet has a net moment or is an antiferromagnet in 25 of 44, and gave moments to 32 of 38 that have no magnetic order. Its competing phases and elements may have used any of our builds. Put on one zero, their energies agreed within 0.13 meV per atom in nine of ten, but about one magnetic run in fifty ended in another state."}, "notes": ["The moments are spins alone, and a site's is that within a sphere whose radius is about 0.4 of its atom's shortest bond.", "A label such as F1 counts that element's sites, in the structure's order.", "r²SCAN can give a metal moments that are too large, or that the real one lacks, and can choose the wrong order."], "caution": "Some of these results are doubtful; see the notes after them.", "values": {"magnetic_order": "ferromagnetic", "kind_of_order_is_decided_in_this_method": true, "net_moment_μB_per_formula_unit": 1.0, "magnetisation_T": 0.085, "site_moments_μB": {"Cd": 0.03, "F1": 0.28, "F2": 0.07, "F3": 0.14}, "spin_polarisation_at_fermi_level_percent": -100, "whole_band_gap_of_the_insulating_spin_eV": 5.11, "list_of_orders": [{"order": "parallel spins", "energy_meV_per_magnetic_atom": 0}, {"order": "spins opposed in none of the F1–F1 pairs at 3.88 Å and half at 9.51 Å", "energy_meV_per_magnetic_atom": 8.3}, {"order": "spins opposed in none of the F1–F1 pairs at 3.88 Å and all at 9.51 Å", "energy_meV_per_magnetic_atom": 17.2}, {"order": "spins opposed in all of the F1–F1 pairs at 3.88 Å and half at 9.51 Å", "energy_meV_per_magnetic_atom": 46}]}, "structure": {"cell": {"a": 3.877, "c": 18.218}, "sites": [["Ba", "2a", 0, 0, 0], ["Cd", "4e", 0, 0, 0.3252], ["F", "2b", 0, 0, 0.5], ["F", "4d", 0, 0.5, 0.25], ["F", "8g", 0, 0.5, 0.1073]], "relaxed_in": "r²SCAN", "starting_structure": "a calculated one from the Alexandria database"}, "ground_state": {"method": "r²SCAN", "program": "dft", "energy_above_hull_meV_per_atom": 51}, "notes_on_the_results": {"notes": ["By their coarse meshes of k-points, the list's energies can be several meV off.", "The polarisation is averaged over about 0.1 eV, and is negative since it favours the minority spin.", "This is the lowest state found from six collinear starts. The list's distances and energies, per magnetic atom, are from rougher runs with fewer k-points, on the structure relaxed from parallel spins. With the two compared states relaxed and with the full k-points, the best other state of short period (spins opposed in none of the pairs at 3.88 Å and all at 9.51 Å) lies 16.7 meV per magnetic atom higher. An order that turns over less often, as with two layers up and two down, or unevenly, as with one spin in four, lies closer to parallel spins, at +8.9 meV per magnetic atom with the full k-points, but isn't counted as the best other state. The list leaves out further states, from +53 up. The atoms that count as magnetic here are 1/7 of the F.", "It is a half-metal, with its gap in the majority spin. The crystal's carriers and moments are those of holes in its anions' p bands. A functional without exact exchange spreads such holes too far, and so can a hybrid on the same symmetric structure. A real crystal would probably trap them, on single anions or in bonds between two, and not be a magnetic metal."]}}